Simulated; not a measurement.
{"formula": "Cs2PaI4Cl2", "space_group": "C2/m", "property": "magnetic ground state among collinear orders", "method": {"name": "r²SCAN+rVV10", "program": "dft", "known_error": "On compounds of Ce, Yb and the actinides in our tests, it told rightly whether a magnet has a net moment or is an antiferromagnet in 29 of 41, and gave moments to 30 of 43 that have no magnetic order. Its competing phases and elements may have used any of our builds. Put on one zero, their energies agreed within 0.13 meV per atom in nine of ten, but about one magnetic run in fifty ended in another state."}, "notes": ["The moments are spins alone, and a site's is that within a sphere whose radius is about 0.4 of its atom's shortest bond.", "The values with spin–orbit coupling rest on a further run, with no atom moved and the spins started along c. All the others leave it out.", "Few compounds of Pa have been made, so a missing competing phase is likelier than usual.", "A partly filled 5f shell has several states in r²SCAN, and a calculation can end in one that is up to 0.1 eV per atom above the lowest, with another gap and another ranking of the magnetic orders.", "The moments on protactinium are the spins alone, without the orbital moment, which opposes the spin and is usually as large or larger. The real moments on protactinium, and their order, may be quite different, or they may vanish.", "r²SCAN puts the filled 5f levels of protactinium too high and the empty ones too low, so the real gap may be much wider than r²SCAN's, as it was by 1.5 to 2 eV in our tests of three dioxides.", "With spin–orbit coupling a gap in r²SCAN+rVV10 is usually too narrow, so it needn't be nearer the real one than the gap without."], "caution": "Some of these results are doubtful; see the notes after them.", "structure": {"cell": {"a": 13.462, "b": 8.423, "c": 6.688, "beta": 97.75}, "sites": [["Cs", "4i", 0.3418, 0, 0.7069], ["Pa", "2a", 0, 0, 0], ["I", "8j", 0.104, 0.2572, 0.7835], ["Cl", "4i", 0.1503, 0, 0.2887]], "relaxed_in": "r²SCAN+rVV10", "starting_structure": "a calculated one from the Alexandria database"}, "values": {"magnetic_order": "ferromagnetic", "kind_of_order_is_decided_in_this_method": false, "net_moment_μB_per_formula_unit": 1.0, "magnetisation_T": 0.031, "site_moments_μB": {"Pa": 0.93}, "with_spin_orbit": {"sizes_of_spin_moments_μB": {"Pa": 0.86}, "net_spin_moment_μB_per_formula_unit": 0.94}, "without_it_on_the_same_k_points": {"sizes_of_spin_moments_μB": {"Pa": 0.93}, "net_spin_moment_μB_per_formula_unit": 1.0}, "list_of_orders": [{"order": "spins opposed in all of the Pa–Pa pairs at 6.69 Å and half at 7.94 Å", "energy_meV_per_magnetic_atom": -0.2}, {"order": "spins opposed in none of the Pa–Pa pairs at 6.69 Å and half at 7.94 Å", "energy_meV_per_magnetic_atom": -0.2}, {"order": "spins opposed in all of the Pa–Pa pairs at 6.69 Å and all at 7.94 Å", "energy_meV_per_magnetic_atom": -0.1}, {"order": "spins opposed in none of the Pa–Pa pairs at 6.69 Å and all at 7.94 Å", "energy_meV_per_magnetic_atom": -0.1}, {"order": "parallel spins", "energy_meV_per_magnetic_atom": 0}]}, "ground_state": {"method": "r²SCAN+rVV10", "program": "dft", "energy_above_hull_meV_per_atom": 11}, "notes_on_the_results": {"notes": ["By their coarse meshes of k-points, the list's energies can be several meV off.", "The lowest orders that were compared lie within 1 meV per magnetic atom of each other, so in this method the crystal would order only below about 10 K, if at all, unless other pairs of spins couple more strongly.", "The magnetic order is undecided, since the lowest states are too close to rank with confidence. One of them has opposed spins and no net moment, and the values are for another.", "No state is clearly lower than this one, of those found from seven collinear starts. The list's distances and energies, per Pa, are from rougher runs with fewer k-points, on the structure relaxed from parallel spins. With the full k-points, and relaxed only where that promised a gain, the best other state lies 0.2 meV per Pa lower. That is so slight that parallel spins are shown by convention. The gap depends on the order: in r²SCAN+rVV10 and on the same k-points, another state, with opposed spins and no net moment, has a gap that is 0.06 eV wider. The list leaves out further states, from 0.0 up."]}}